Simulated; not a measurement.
{"formula": "Cs4Bi2O5", "space_group": "Cm", "property": "orbital make-up of the electronic states", "method": {"name": "r²SCAN+rVV10, with Löwdin's projections of the states", "program": "our DFT code", "known_error": "In our tests on 61 crystals, our DFT code and VASP agreed within 0.05 eV on a centre and 1 point on a share nine times in ten, but another choice of orbitals often changes a share by 10 to 60% of itself, and typically moves a centre by 0.1 eV, or by 0.3 for an early metal's d and 0.7 for a metal's p."}, "notes": ["Our DFT code projects the states on free atoms' orbitals, made orthogonal by Löwdin's method, and our own script averages over energy, so counts and shares are approximate.", "A shell's centre is the mean energy of the middle 80% of its filled states, over all its element's atoms, and its marks are the means around their 10% and 90% points. Its count includes its share of the bonds, so a formally empty shell has one too.", "What a shell has below the lowest energy that is counted, as in the 2s bands of N, O and F, is left out, so its count can be short.", "Energies are from the valence-band top, and states are counted down to −12 eV, or −17 for Cs 5p and Bi 6s. A shell may have gaps between its marks, so its centre is a mean and needn't be a level. Weight in a distant band can pull a mark far out, and the centre too.", "The shares of the highest filled and the lowest empty state are means over any states that are degenerate with them. Those within 0.3 eV can differ, since a flatter band nearby can outweigh that state.", "The empty d shell of Cs isn't projected on, so the other atoms' shares take in part of that weight.", "These states are calculated without spin–orbit coupling, which would split Bi 6p and Cs 5p.", "The remaining notes are on the crystal's structure and ground state.", "Without spin–orbit coupling, a wide gap in r²SCAN+rVV10 of an oxide of Bi is typically within about 10% of the measured edge of absorption."], "caution": "Some of these results are doubtful; see the notes after them.", "values": {"filled_shells": {"Cs 5p": {"electrons_per_atom": 5.9, "centre_eV": -7.35, "lower_mark_eV": -8.0, "upper_mark_eV": -6.7}, "Bi 6s": {"electrons_per_atom": 1.4, "centre_eV": -8.23, "lower_mark_eV": -9.2, "upper_mark_eV": -3.0}, "Bi 6p": {"electrons_per_atom": 1.8, "centre_eV": -2.41, "lower_mark_eV": -5.1, "upper_mark_eV": -0.9}, "O 2p": {"electrons_per_atom": 5.1, "centre_eV": -1.19, "lower_mark_eV": -3.8, "upper_mark_eV": -0.2}}, "shares_within_0.3_eV_of_the_valence_band_top_percent": {"O 2p": 83, "Bi 6p": 6, "Bi 6s": 4, "the rest": 7}, "shares_within_0.3_eV_of_the_conduction_band_bottom_percent": {"Bi 6p": 41, "O 2p": 17, "Bi 6s": 1, "the rest": 41}, "shares_of_the_highest_filled_state_percent": {"O 2p": 80, "Bi 6p": 7, "Bi 6s": 5, "the rest": 8}, "shares_of_the_lowest_empty_state_percent": {"Bi 6p": 38, "O 2p": 17, "Bi 6s": 1, "the rest": 43}}, "structure": {"cell": {"a": 10.449, "b": 6.966, "c": 8.296, "beta": 99.58}, "sites": [["Cs", "2a", 0, 0, 0], ["Cs", "2a", 0.0148, 0, 0.5197], ["Cs", "2a", 0.3318, 0, 0.3596], ["Cs", "2a", 0.6608, 0, 0.6415], ["Bi", "2a", 0.3617, 0, 0.8469], ["Bi", "2a", 0.6626, 0, 0.1901], ["O", "2a", 0.5621, 0, 0.9482], ["O", "4b", 0.072, 0.2776, 0.2812], ["O", "4b", 0.3747, 0.2191, 0.6907]], "relaxed_in": "r²SCAN+rVV10", "starting_structure": "a calculated one from the Open Quantum Materials Database"}, "ground_state": {"method": "r²SCAN+rVV10", "program": "our DFT code", "energy_above_hull_meV_per_atom": 28, "magnetic_order": "none"}, "notes_on_the_results": {"notes": ["The highest energy at which Cs 5p holds most of the states is −6.59 eV, and the next band begins 3.05 eV above that.", "The rest of the states lies in shells that aren't named, such as most elements' outer s, or in no orbital, as between the atoms. At the conduction-band bottom it is so large that the named shells are a poor description. Most metals' empty p shells aren't projected on, so their neighbours' counts and shares take in part of that weight."]}, "run_times": {"this_property": ["Our DFT code, r²SCAN+rVV10 single point with density of states (11 atoms, 75 k-points, 700-point k-mesh for the density of states): 80 s on 16 vCPUs (Intel Xeon)."]}}